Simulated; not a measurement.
{"formula": "Na3Tb2ScTe6", "space_group": "C2/m", "property": "electric field gradients and quadrupole couplings", "method": {"name": "r²SCAN+rVV10", "program": "our DFT code", "known_error": "In our tests on 74 crystals, 83 quadrupole couplings of various elements lay typically 10% from the measured ones, and within 25% four times in five, though small ones can be far off."}, "notes": ["The gradients are for atoms at rest. Vzz is the tensor's principal value of largest size. A coupling is the size of eQVzz/h, for the isotope's tabulated quadrupole moment Q (Stone, IAEA, INDC(NDS)-0833, 2021). A site's number counts its element's sites in the structure's order.", "Spin–orbit coupling is left out, which can move the gradients at and beside Te. In our tests it moved some heavy elements' by next to nothing, and Bi's in Bi₂Se₃ by over half.", "Any hyperfine field from the 4f moments of Tb is left out.", "The remaining notes are on the crystal's structure and ground state.", "Tb is calculated as trivalent, with its 4f electrons held in the core, so their moment and levels are left out. Its PAW file is pslibrary's, regenerated with an added f projector that was set by agreement with VASP.", "The gap in r²SCAN+rVV10 is typically 20 to 30% too narrow, by our tests.", "With spin–orbit coupling a gap in r²SCAN+rVV10 is usually too narrow, so it needn't be nearer the real one than the gap without.", "The ground state's values with spin–orbit coupling are our DFT code's without it, plus the changes that VASP finds in r²SCAN, since our DFT code can't add it with our PAW files that hold 4f electrons in the core."], "caution": "Some of these results are doubtful; see the notes after them.", "values": {"sites": {"Na1": {"Vzz_1e21_V_per_m2": 0.27, "asymmetry": 0.43, "Vzz_axis": "towards a neighbouring Te", "isotope": "23Na", "quadrupole_coupling_size_MHz": 0.67, "highest_NQR_line_MHz": 0.345}, "Na2": {"Vzz_1e21_V_per_m2": -0.147, "asymmetry": 0.18, "Vzz_axis": "at 13° to its shortest bond (to Te)", "isotope": "23Na", "quadrupole_coupling_size_MHz": 0.371, "highest_NQR_line_MHz": 0.186}, "Tb": {"Vzz_1e21_V_per_m2": null}, "Sc": {"Vzz_1e21_V_per_m2": -0.46, "asymmetry": 0.19, "isotope": "45Sc", "quadrupole_coupling_size_MHz": 2.46, "highest_NQR_line_MHz": 0.524}, "Te1": {"Vzz_1e21_V_per_m2": 4.7, "asymmetry": 0.08}, "Te2": {"Vzz_1e21_V_per_m2": 4.55, "asymmetry": 0.04}}}, "structure": {"cell": {"a": 7.521, "b": 13.028, "c": 7.829, "beta": 108.71}, "sites": [["Na", "2a", 0, 0, 0], ["Na", "4g", 0, 0.3292, 0], ["Tb", "4h", 0, 0.1661, 0.5], ["Sc", "2d", 0, 0.5, 0.5], ["Te", "4i", 0.2563, 0, 0.732], ["Te", "8j", 0.238, 0.3391, 0.7318]], "relaxed_in": "r²SCAN+rVV10", "starting_structure": "a calculated one from the Alexandria database"}, "ground_state": {"method": "r²SCAN+rVV10", "program": "our DFT code", "energy_above_hull_meV_per_atom": 6, "magnetic_order_without_4f_moments": "none"}, "notes_on_the_results": {"notes": ["In 10²¹ V/m², Vzz comes out as +0.18 (asymmetry 0.98) at Tb. That isn't given as a value, since the 4f electrons are frozen as a round shell, which leaves out their own gradient.", "Where the asymmetry is near 1, Vzz's sign and axis say little.", "The remaining notes are on the crystal's structure and ground state.", "The ground state's band edges weren't searched for again with spin–orbit coupling, so its gap with that may be too wide."]}, "run_times": {"this_property": ["Our DFT code, r²SCAN+rVV10 single point with electric field gradients (12 atoms, 108 k-points): 11 s on 16 vCPUs (Intel Xeon)."]}}